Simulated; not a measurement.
{"material": "amorphous SiO₂/largely crystalline HfO₂ with an oxide layer of 50% Sn and 50% Te", "family": "dipole layers between amorphous silica and largely crystalline hafnia", "design": {"dopant": "Sn", "codopant": "Te", "share": 50}, "added_cations_1e14_per_cm2": {"Sn": 3.63, "Te": 3.63}, "method": "Learned potentials made this structure. NEP89 quenched the two films, and PET-MAD relaxed them, and then, with every mass set to 25 u, melted the middle of the stack at 5000 K, held it at 3200 K for 4.5 ps, cooled it to 1400 K in 9 ps and then to 100 K, and relaxed it. r²SCAN at 500 eV (PAW, Γ point, dipole correction) then relaxed it for up to 12 steps, towards 0.12 eV/Å. Atoms tagged 0 stayed where the potentials put them, and those tagged 2 moved as one body. The undoped stacks' and crystalline oxides' values were calculated beforehand in the DFT code, with the same PAW files. A threshold shift is the vacuum step of a blank, which is the same stack with a layer of HfO₂, less this stack's.", "check_against_measurements": "This method missed its check: for six elements, differences between mean shifts were 0.32 V off, where 0.25 was allowed and predicting no change gives 0.44. That supports a large change's direction, and not its size. The other quantities are unchecked. No measured shift was compared for Sn. No measured shift was compared for Te.", "limits": "There is no silicon channel, gate metal or fixed charge, and the layer was put at the interface by hand. The potentials have no explicit long-range electrostatics. PET-MAD's energies favour large dipoles more than r²SCAN's do, so it probably exaggerates differences between layers. The slab's free faces can set its gap. The melt's height is fixed by an assumed volume for each oxide, which the added thickness mostly repeats.", "note": "This is one small glass. Its step scatters from glass to glass by 0.6 to 1.2 V, depending on the layer, so only the mean of many is a prediction. A state's shares are as the DFT code divides it among the atoms, and another division would give other shares.", "zero_of_the_shifts": "The blank only adds HfO₂ to HfO₂, which should shift nothing, yet its vacuum step lies 0.26 ± 0.05 V from that of the stack with no layer, for an unknown cause. So the zero of these shifts is unsure by about that much, and those from the blank were mostly more negative than the measured ones.", "threshold_shift_of_all_cells_V": {"mean": -0.39, "standard_error": 0.078, "cells": 126, "mean_from_the_stack_with_no_layer": -0.134}, "r2SCAN": {"vacuum_step_hafnia_less_silica_eV": -1.704, "slab_gap_eV": 3.178, "highest_filled_state_shares": {"Si": 0.01, "O": 0.78, "Hf": 0.02, "Te": 0.18, "Sn": 0.0}, "lowest_empty_state_shares": {"Si": 0.03, "O": 0.46, "Hf": 0.01, "Te": 0.5, "Sn": 0.01}, "threshold_shift_V": -0.438, "largest_force_left_eV_per_angstrom": 0.115, "dopants": {"Sn": {"effective_coordination_number": 4.91, "oxygen_bond_angstrom": 2.019, "share_of_its_oxygens_on_Si": 0.44, "share_of_its_oxygens_on_Hf": 0.5}, "Te": {"effective_coordination_number": 3.05, "oxygen_bond_angstrom": 1.919, "share_of_its_oxygens_on_Si": 0.31, "share_of_its_oxygens_on_Hf": 0.69}}, "Si_O_Si_bridges": 40, "oxygens_on_one_Si": 16, "O_O_bonds": 0}, "structure_from_the_learned_potentials": {"cell_angstrom": [10.5, 10.5, 30.0], "elements": "Si Si O O O Si O Si Si O O Si O O Si O O O O O O Si O O Si Si Si Si O O O Si O O O O Si O Si O O O O O Si O O O Si O O Si O Si O O Si O O O Si O Si O O O O O Si O Si O Hf O Hf O O O O O O O O O Hf Hf Hf Hf O O O O O O O Hf Hf Hf O O O O O Hf Hf O O O O Hf O Hf O O O Hf O Hf Hf O Hf O O Hf O O O O Hf Hf Hf O Hf O O O O O Hf O Hf O O O O O O O O O O O Te Te Te O Sn O Te Sn Sn Sn O O O O O O", "tags": "110100111011100001001011010000100110001000000011011111000101111100111011111111111121212121222112112221222221222212122122121212212121112121111222111111111111111111111111", "positions_angstrom": [[6.488, 7.409, 12.402], [6.708, 8.141, 9.365], [6.332, 1.3, 5.305], [1.918, 4.988, 9.8], [5.314, 8.679, 8.512], [4.929, 1.329, 6.158], [4.908, 1.792, 11.554], [8.086, 3.61, 10.637], [4.854, 8.27, 14.8], [9.841, 3.925, 7.032], [6.573, 3.842, 11.146], [5.507, 1.957, 17.809], [9.546, 1.831, 13.328], [1.359, 10.039, 5.551], [8.41, 9.022, 7.499], [3.289, 8.158, 5.732], [5.456, 6.79, 6.528], [1.842, 9.646, 16.356], [3.045, 9.826, 7.744], [9.927, 9.384, 7.07], [5.212, 6.482, 12.63], [8.284, 3.799, 7.493], [2.88, 2.439, 10.02], [9.577, 4.793, 13.862], [10.483, 0.13, 6.196], [1.239, 10.04, 11.916], [7.74, 1.018, 6.079], [6.879, 6.454, 7.222], [4.402, 2.863, 6.238], [0.426, 1.409, 7.067], [0.649, 7.161, 15.079], [3.821, 6.833, 6.511], [3.861, 0.31, 5.468], [7.046, 10.103, 18.322], [1.718, 8.585, 11.472], [8.003, 7.577, 6.894], [0.567, 2.962, 7.458], [3.082, 6.84, 7.989], [1.597, 3.439, 10.212], [7.867, 2.301, 7.066], [8.279, 9.181, 9.091], [9.19, 0.723, 5.325], [6.716, 6.516, 8.842], [3.444, 5.372, 5.884], [4.472, 10.071, 8.518], [1.948, 3.514, 6.884], [10.266, 6.497, 17.444], [4.12, 10.49, 10.011], [2.856, 9.693, 6.114], [6.56, 8.142, 10.969], [9.017, 4.701, 11.368], [3.223, 5.698, 9.143], [7.996, 10.404, 12.468], [9.194, 5.758, 12.586], [8.104, 3.951, 9.085], [0.556, 2.949, 9.076], [3.469, 4.04, 6.834], [5.271, 9.345, 15.924], [7.447, 10.14, 6.861], [10.371, 0.199, 11.34], [5.444, 3.21, 12.086], [1.099, 3.362, 11.751], [3.904, 5.774, 11.976], [7.788, 6.583, 12.793], [3.98, 4.497, 8.339], [5.157, 0.792, 7.692], [4.0, 6.287, 10.43], [8.519, 2.067, 10.919], [3.566, 1.243, 10.859], [7.414, 4.981, 6.798], [9.126, 1.017, 11.989], [2.408, 0.667, 11.844], [7.663, 6.627, 20.613], [9.184, 3.756, 17.116], [8.875, 9.735, 19.362], [1.791, 8.527, 18.553], [1.625, 1.827, 14.676], [3.368, 1.097, 16.448], [5.958, 5.505, 17.743], [4.249, 0.58, 13.886], [6.084, 8.115, 21.101], [7.849, 4.738, 19.793], [2.463, 9.684, 24.687], [2.682, 8.081, 21.086], [2.461, 3.0, 23.161], [2.265, 2.958, 16.524], [5.961, 8.249, 23.167], [8.777, 3.179, 18.914], [4.211, 6.846, 22.681], [5.343, 2.699, 20.808], [9.463, 9.68, 24.692], [7.711, 9.368, 22.874], [2.461, 1.624, 24.634], [3.677, 5.356, 19.742], [3.748, 3.698, 15.426], [4.213, 0.335, 24.258], [2.783, 10.41, 18.091], [9.84, 5.274, 16.002], [2.462, 6.874, 24.636], [0.712, 9.368, 22.871], [0.714, 6.847, 22.68], [4.774, 8.271, 18.723], [0.711, 4.118, 22.868], [5.962, 3.001, 23.161], [7.713, 0.334, 24.26], [2.459, 4.433, 24.688], [7.71, 6.848, 22.68], [9.144, 1.25, 19.521], [4.21, 1.597, 22.677], [7.712, 5.584, 24.26], [0.714, 1.596, 22.676], [9.462, 3.0, 23.161], [0.691, 6.087, 20.031], [5.963, 4.429, 24.69], [0.296, 10.021, 20.274], [4.211, 5.584, 24.262], [7.713, 1.596, 22.677], [0.859, 1.455, 20.312], [0.712, 5.584, 24.259], [9.462, 6.871, 24.634], [1.777, 4.505, 19.809], [4.212, 4.118, 22.873], [9.742, 9.317, 17.748], [9.462, 8.25, 23.165], [2.922, 0.384, 20.346], [4.215, 9.37, 22.87], [9.462, 1.62, 24.63], [6.074, 1.725, 16.319], [2.463, 8.25, 23.164], [5.561, 4.283, 19.386], [0.713, 0.335, 24.257], [4.752, 0.73, 18.654], [4.4, 7.151, 20.477], [10.455, 3.312, 20.094], [5.961, 9.678, 24.695], [7.867, 6.024, 15.77], [9.462, 4.431, 24.688], [2.302, 2.903, 21.016], [0.485, 3.146, 13.613], [7.727, 7.765, 19.013], [0.869, 7.988, 20.315], [5.963, 1.618, 24.628], [7.712, 4.118, 22.871], [5.959, 6.869, 24.636], [6.098, 8.564, 13.594], [10.323, 6.825, 12.317], [5.845, 5.702, 20.797], [1.035, 9.737, 13.559], [6.764, 2.623, 18.621], [9.307, 8.085, 20.937], [6.037, 3.0, 13.584], [4.403, 3.15, 18.023], [6.18, 5.252, 15.893], [6.401, 8.445, 17.683], [4.735, 0.844, 20.765], [8.54, 9.244, 15.082], [1.413, 7.564, 13.237], [4.148, 4.178, 12.067], [7.317, 10.267, 14.286], [4.796, 2.146, 14.882], [2.54, 10.498, 14.7], [0.579, 8.169, 16.85], [2.598, 6.049, 12.836], [1.718, 4.176, 17.937], [1.541, 1.403, 18.356], [0.905, 4.068, 15.413], [5.094, 6.767, 15.402], [3.354, 8.5, 14.245]]}, "structure_after_r2SCAN": {"cell_angstrom": [10.5, 10.5, 30.0], "elements": "Si Si O O O Si O Si Si O O Si O O Si O O O O O O Si O O Si Si Si Si O O O Si O O O O Si O Si O O O O O Si O O O Si O O Si O Si O O Si O O O Si O Si O O O O O Si O Si O Hf O Hf O O O O O O O O O Hf Hf Hf Hf O O O O O O O Hf Hf Hf O O O O O Hf Hf O O O O Hf O Hf O O O Hf O Hf Hf O Hf O O Hf O O O O Hf Hf Hf O Hf O O O O O Hf O Hf O O O O O O O O O O O Te Te Te O Sn O Te Sn Sn Sn O O O O O O", "tags": "110100111011100001001011010000100110001000000011011111000101111100111011111111111121212121222112112221222221222212122122121212212121112121111222111111111111111111111111", "positions_angstrom": [[6.497, 7.545, 12.411], [6.718, 8.151, 9.352], [6.332, 1.3, 5.305], [1.904, 5.028, 9.77], [5.314, 8.679, 8.512], [4.929, 1.329, 6.158], [5.034, 1.968, 11.449], [8.136, 3.806, 10.662], [4.994, 8.533, 14.811], [9.841, 3.925, 7.032], [6.631, 4.085, 11.178], [5.826, 2.373, 17.841], [9.658, 2.008, 13.419], [1.359, 10.039, 5.551], [8.41, 9.022, 7.499], [3.289, 8.158, 5.732], [5.456, 6.79, 6.528], [2.097, 9.961, 16.376], [3.045, 9.826, 7.744], [9.927, 9.384, 7.07], [5.164, 6.707, 12.663], [8.284, 3.799, 7.493], [2.91, 2.512, 10.008], [9.707, 5.009, 13.826], [10.483, 0.13, 6.196], [1.346, 10.254, 11.947], [7.74, 1.018, 6.079], [6.879, 6.454, 7.222], [4.402, 2.863, 6.238], [0.426, 1.409, 7.067], [0.824, 7.429, 15.104], [3.821, 6.833, 6.511], [3.861, 0.31, 5.468], [7.341, 10.52, 18.329], [1.766, 8.784, 11.478], [8.003, 7.577, 6.894], [0.567, 2.962, 7.458], [3.082, 6.84, 7.989], [1.601, 3.478, 10.191], [7.867, 2.301, 7.066], [8.279, 9.181, 9.091], [9.19, 0.723, 5.325], [6.716, 6.516, 8.842], [3.444, 5.372, 5.884], [4.472, 10.071, 8.518], [1.948, 3.514, 6.884], [10.5, 6.821, 17.45], [4.156, 10.567, 10.004], [2.856, 9.693, 6.114], [6.576, 8.213, 10.953], [9.085, 4.948, 11.305], [3.236, 5.707, 9.143], [8.166, 10.557, 12.492], [9.229, 5.963, 12.572], [8.104, 3.951, 9.085], [0.556, 2.949, 9.076], [3.469, 4.04, 6.834], [5.439, 9.65, 15.886], [7.447, 10.14, 6.861], [10.511, 0.469, 11.37], [5.527, 3.364, 12.09], [1.12, 3.438, 11.738], [3.921, 5.892, 12.006], [7.756, 6.656, 12.816], [3.98, 4.497, 8.339], [5.157, 0.792, 7.692], [4.022, 6.289, 10.428], [8.586, 2.292, 11.042], [3.677, 1.362, 10.838], [7.414, 4.981, 6.798], [9.246, 1.228, 12.055], [2.58, 0.814, 11.91], [7.97, 7.069, 20.628], [9.441, 4.146, 17.14], [9.189, 10.162, 19.362], [2.102, 8.886, 18.568], [1.767, 2.061, 14.69], [3.602, 1.423, 16.448], [6.292, 5.936, 17.762], [4.411, 0.846, 13.893], [6.392, 8.573, 21.105], [8.158, 5.17, 19.824], [2.79, 10.155, 24.694], [3.011, 8.548, 21.098], [2.788, 3.471, 23.169], [2.419, 3.271, 16.508], [6.287, 8.72, 23.174], [9.076, 3.605, 18.944], [4.538, 7.316, 22.688], [5.678, 3.149, 20.829], [9.789, 10.151, 24.699], [8.037, 9.838, 22.882], [2.787, 2.094, 24.641], [3.997, 5.804, 19.735], [3.92, 3.961, 15.425], [4.54, 0.805, 24.266], [3.074, 10.78, 18.088], [10.064, 5.629, 15.963], [2.788, 7.345, 24.644], [1.038, 9.838, 22.878], [1.041, 7.317, 22.687], [5.075, 8.713, 18.712], [1.038, 4.588, 22.876], [6.288, 3.471, 23.169], [8.039, 0.804, 24.267], [2.786, 4.903, 24.695], [8.036, 7.318, 22.688], [9.472, 1.672, 19.534], [4.537, 2.067, 22.685], [8.039, 6.054, 24.267], [1.04, 2.066, 22.683], [9.788, 3.47, 23.168], [1.021, 6.52, 20.035], [6.289, 4.899, 24.698], [0.626, 10.445, 20.251], [4.538, 6.055, 24.27], [8.039, 2.066, 22.684], [1.173, 1.89, 20.314], [1.039, 6.054, 24.266], [9.789, 7.341, 24.642], [2.105, 4.94, 19.764], [4.538, 4.589, 22.881], [10.043, 9.672, 17.764], [9.788, 8.72, 23.173], [3.224, 0.844, 20.367], [4.541, 9.841, 22.877], [9.788, 2.09, 24.637], [6.324, 2.08, 16.341], [2.789, 8.721, 23.172], [5.878, 4.722, 19.401], [1.039, 0.805, 24.265], [5.038, 1.168, 18.686], [4.71, 7.603, 20.478], [10.784, 3.75, 20.079], [6.288, 10.149, 24.703], [8.089, 6.338, 15.726], [9.789, 4.901, 24.696], [2.634, 3.364, 21.007], [0.587, 3.346, 13.631], [7.999, 8.177, 19.009], [1.191, 8.413, 20.356], [6.289, 2.089, 24.636], [8.039, 4.589, 22.879], [6.285, 7.34, 24.644], [6.211, 8.762, 13.571], [10.271, 7.138, 12.378], [6.154, 6.158, 20.806], [1.153, 9.954, 13.586], [7.093, 3.03, 18.635], [9.612, 8.54, 20.937], [6.174, 3.12, 13.555], [4.752, 3.586, 18.049], [6.415, 5.581, 15.932], [6.708, 8.868, 17.684], [5.034, 1.307, 20.767], [8.593, 9.502, 15.143], [1.459, 7.766, 13.218], [4.21, 4.308, 12.184], [7.406, 10.49, 14.265], [4.968, 2.382, 14.946], [2.7, 10.746, 14.653], [0.86, 8.474, 16.897], [2.57, 6.194, 12.797], [2.026, 4.578, 17.898], [1.835, 1.794, 18.341], [1.062, 4.34, 15.389], [5.299, 7.055, 15.45], [3.495, 8.729, 14.254]]}, "run_times": ["melt and quench of 2 cells with the learned potential PET-MAD, 64 runs (168 atoms): 2,907 to 5,144 s each on 4 vCPUs (AMD EPYC).", "r²SCAN relaxation, 128 runs (168 atoms): 144 to 926 s each on 16 vCPUs (AMD EPYC, Intel Xeon).", "HSE06 single point, 4 runs (168 atoms): 432 to 620 s each on 16 vCPUs (AMD EPYC)."]}